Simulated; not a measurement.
{"formula": "SrAu6Zn3", "space_group": "P2_1/c", "property": "electric field gradients and quadrupole couplings", "method": {"name": "r²SCAN", "program": "dft", "known_error": "These runs use's own PAW data, which differ from the ground state's."}, "notes": ["The gradients are for atoms at rest. Vzz is the tensor's principal value of largest size. A coupling is the size of eQVzz/h, for the isotope's tabulated quadrupole moment Q (Stone, IAEA, INDC(NDS)-0833, 2021). A site's number counts its element's sites in the structure's order.", "Spin–orbit coupling is left out, which can move the gradients at and beside Au. In our tests it moved some heavy elements' by next to nothing, and Bi's in Bi₂Se₃ by over half."], "caution": "Some of these results are doubtful; see the notes after them.", "values": {"sites": {"Sr": {"Vzz_1e21_V_per_m2": 3.98, "asymmetry": 0.34, "isotope": "87Sr", "quadrupole_coupling_size_MHz": 29.3, "highest_NQR_line_MHz": 4.84}, "Au1": {"Vzz_1e21_V_per_m2": -10.1, "asymmetry": 0.88, "Vzz_axis": "at 27° to its shortest bond (to Zn)", "isotope": "197Au", "quadrupole_coupling_size_MHz": 134, "highest_NQR_line_MHz": 75.2}, "Au2": {"Vzz_1e21_V_per_m2": -24.2, "asymmetry": 0.88, "Vzz_axis": "at 39° to its shortest bond (to Zn)", "isotope": "197Au", "quadrupole_coupling_size_MHz": 320, "highest_NQR_line_MHz": 179}, "Au3": {"Vzz_1e21_V_per_m2": 18.0, "asymmetry": 0.68, "Vzz_axis": "at 65° to its shortest bond (to Zn)", "isotope": "197Au", "quadrupole_coupling_size_MHz": 239, "highest_NQR_line_MHz": 128}, "Zn1": {"Vzz_1e21_V_per_m2": -6.24, "asymmetry": 0.39, "isotope": "67Zn", "quadrupole_coupling_size_MHz": 18.4, "highest_NQR_line_MHz": 5.38}, "Zn2": {"Vzz_1e21_V_per_m2": 4.71, "asymmetry": 0.35, "isotope": "67Zn", "quadrupole_coupling_size_MHz": 13.9, "highest_NQR_line_MHz": 4.07}}}, "structure": {"cell": {"a": 7.007, "b": 7.108, "c": 8.8, "beta": 120.25}, "sites": [["Sr", "2a", 0, 0, 0], ["Au", "4e", 0.1375, 0.0411, 0.6836], ["Au", "4e", 0.2567, 0.6955, 0.8819], ["Au", "4e", 0.4689, 0.18, 0.2483], ["Zn", "2b", 0.5, 0, 0], ["Zn", "4e", 0.2637, 0.1593, 0.433]], "relaxed_in": "r²SCAN", "starting_structure": "a calculated one from the Alexandria database"}, "ground_state": {"method": "r²SCAN", "program": "dft", "energy_above_hull_meV_per_atom": 53, "magnetic_order": "none"}, "notes_on_the_results": {"notes": ["By Löwdin's projections in the DFT code, Au1's d orbitals hold 9.76 electrons, and dxy + dx²−y² − (dxz + dyz)/2 − dz² is +0.01, with z along the axis of Vzz; Au2's d orbitals hold 9.76 electrons, and dxy + dx²−y² − (dxz + dyz)/2 − dz² is +0.03, with z along the axis of Vzz; Au3's d orbitals hold 9.76 electrons, and dxy + dx²−y² − (dxz + dyz)/2 − dz² is −0.03, with z along the axis of Vzz. These counts move charge from anions to cations, so they compare only between sites with like neighbours, and to about 0.03 electron. A positive imbalance makes Vzz more positive, but uneven p orbitals, which aren't counted, often outweigh it.", "The gradient at Au1, Au2 and Au3 is less sure than the known error says. Those of linear gold(I) were 11 to 38% too small, and those of square-planar gold(III) up to 1.9 mm/s off, most of all where the measured one is near zero.", "At Sr, Zn1 and Zn2, a coarser mesh of k-points may change the gradient by up to a quarter, or by 0.04 × 10²¹ V/m² where it is small.", "Where the asymmetry is near 1, Vzz's sign and axis say little."]}, "run_times": {"this_property": ["r²SCAN single point with electric field gradients (20 atoms, 504 k-points): 53 s on 16 vCPUs (Intel Xeon).", "r²SCAN single point with electric field gradients on a coarser k-mesh as a check (20 atoms, 252 k-points): 18 s on 16 vCPUs (AMD EPYC).", "r²SCAN single point (20 atoms, 252 k-points): 51 s on 16 vCPUs (Intel Xeon).", "Together these used 33 vCPU-minutes."]}}